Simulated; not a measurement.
{"formula": "Li4TaNb3O12", "space_group": "R3", "property": "vacancy", "of": {"defect": "Nb vacancy", "site": ["Nb", "3a", 0, 0, 0.8577], "charge": 0}, "method": {"name": "r²SCAN supercell, relaxed in a fixed cell", "program": "our DFT code", "known_error": "In 25 pure metals the vacancy's energy was 0.3 eV from the measured one on average and up to 1.1 eV off, and five vacancies other than O's in compounds with a gap were 0.2 to 1.1 eV too low; no alloy or metallic compound was checked, and of magnetic compounds only two oxides, whose O vacancies were 0.3 and 0.9 eV too high."}, "notes": ["It is in a supercell of 80 atoms that repeats every 10.3 Å.", "In the compound the chemical potential of Nb is at most its element's, and wherever it is lower, the vacancy costs less by as much.", "Only the neutral defect was calculated, though in a crystal with a gap a charged one may cost less.", "An element's sites are numbered in the order in which the structure lists them.", "The values leave out spin–orbit coupling.", "The remaining notes are on the crystal's structure and ground state.", "In a wide-gap oxide of Ti, V, Nb, Ta, Mo or W, the gap in r²SCAN is typically 0 to 15% below the measured edge of absorption, by our tests."], "caution": "Some of these results are doubtful; see the notes after them.", "structure": {"cell": {"a": 5.137, "c": 27.725}, "sites": [["Li", "3a", 0, 0, 0], ["Li", "3a", 0, 0, 0.248], ["Li", "3a", 0, 0, 0.4984], ["Li", "3a", 0, 0, 0.7486], ["Ta", "3a", 0, 0, 0.3573], ["Nb", "3a", 0, 0, 0.1076], ["Nb", "3a", 0, 0, 0.6077], ["Nb", "3a", 0, 0, 0.8577], ["O", "9b", 0.0099, 0.3783, 0.4732], ["O", "9b", 0.0105, 0.6318, 0.723], ["O", "9b", 0.0101, 0.6316, 0.2232], ["O", "9b", 0.0108, 0.3799, 0.9732]], "relaxed_in": "r²SCAN", "starting_structure": "an ordered model of a disordered alloy, made by putting other elements into a structure from the Materials Project or the Crystallography Open Database and relaxing it with the learned potential PET-OMat"}, "values": {"formation_energy_with_its_atom_put_in_its_element_eV": 13.98, "the_same_with_no_atom_moved_eV": 19.65, "element_as": "bcc Nb (space group Im-3m)", "change_of_net_moment_muB": 1.0, "is_lower_by_another_search": true}, "ground_state": {"method": "r²SCAN", "program": "our DFT code", "energy_above_hull_meV_per_atom": 1, "magnetic_order": "none"}, "notes_on_the_results": {"notes": ["Of the sites that DFT relaxed, the cheapest is Nb3.", "Relaxing moves the nearest atoms: 6 O by between 0.95 Å inwards and 0.18 Å outwards. That counts only the distance from the site, and the whole move is up to 1.82 Å. The distances that shorten by 0.4 Å or more, to under 3.6 Å, are 2 O–O from 2.88 to 1.35 Å, 1 Nb–O from 4.63 to 3.26 Å, 1 Nb–O from 3.84 to 3.36 Å, 1 Li–O from 3.48 to 2.99 Å, 1 Li–O from 4.59 to 3.00 Å, 1 Li–O from 4.69 to 3.22 Å and 6 more, which may include new bonds.", "The crystal's gap in r²SCAN is 4.00 eV, and the vacancy leaves 1.0 electrons in it, about 0.5 eV above the valence band, and 1.0 empty states in it, about 2.1 eV above the valence band. Further filled levels lie up to about 0.1 eV above the valence band.", "A learned potential (PET-OMat) gave DFT its first guesses. It also pushed the atoms around this vacancy to look for other minima, and found seven low ones, of which DFT took the three lowest. One of those led DFT to the form that counts. Such a search can miss a still lower one. 18 further starting structures for DFT had a new bond or two between the vacancy's anions. Those gave no clearly lower form. Also relaxed: Nb2 from a pushed guess, 0.11 eV higher (its largest move is O's 1.84 Å, its shortest new contact is O–O at 1.33 Å and its highest filled level lies about 0.3 eV above the valence band); Nb1 from a pushed guess, 0.16 eV higher (its largest move is O's 1.83 Å, its shortest new contact is O–O at 1.33 Å and its highest filled level lies about 0.5 eV above the valence band); Nb3 from another pushed guess, 0.64 eV higher (its largest move is O's 1.75 Å, its shortest new contact is O–O at 1.31 Å and its highest filled level lies about 0.3 eV above the valence band); Nb3 from a starting structure with bonded anions, 0.66 eV higher; Nb1 from a starting structure with bonded anions, 0.82 eV higher; Nb1 from a starting structure with bonded anions, 0.85 eV higher; Nb2 from a starting structure with bonded anions, 0.86 eV higher; Nb2 from a starting structure with bonded anions, 0.90 eV higher; Nb3 from a starting structure with bonded anions, 1.00 eV higher; Nb1 from a starting structure with bonded anions, 1.31 eV higher; Nb2 from a starting structure with bonded anions, 1.33 eV higher; Nb3 from a starting structure with bonded anions, 2.25 eV higher; and 8 more.", "Our separate study of its charges, by VASP in the same functional, gave the neutral vacancy 13.60 eV against its element. So a lower form may have been missed here, though that study's supercell and single k-point may account for a few tenths of an eV."]}, "run_times": {"this_property": ["The learned potential PET-OMat, relaxations of a supercell with a vacancy (79 atoms, 3 defect positions): 4.5 min on 16 vCPUs (AMD EPYC).", "Our DFT code, r²SCAN relaxation in a fixed cell, 59 runs (2×2×2 k-mesh): from 30 s (80 atoms, 7 steps) to 3.3 min (79 atoms, spin-polarised, 22 steps) on 16 vCPUs, summing to 78 min.", "Our DFT code, r²SCAN single point, 63 runs (79 atoms, spin-polarised): from 17 s (2×2×2 k-mesh) to 81 s (25 k-points) on 16 vCPUs (AMD EPYC), summing to 40 min.", "Our DFT code, r²SCAN single point (20 atoms, 100 k-points): 15 s on 4 vCPUs (AMD EPYC).", "Together these used 33 vCPU-hours.", "Its runs, timed or not, include those on the perfect crystal, but not any shared ones behind its element's energy."]}}